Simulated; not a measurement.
{"formula": "Tl2Nb6VCl18", "space_group": "R-3", "property": "effective masses", "method": {"name": "r²SCAN+U without spin–orbit coupling or phonons, as the bare bands' conductivity masses, averaged over each edge's carriers at 300 K", "program": "The DFT code and BoltzTraP2 26.3.1"}, "notes": ["A carrier's mass is the harmonic mean over directions.", "The distance to the next band is the least at one k-point, among the states within 0.1 eV of the edge.", "A density-of-states mass is that of one band with both spins which would hold as many carriers.", "Spin–orbit coupling on its heavy atoms can change the masses markedly.", "The moments are held in their order, which a real crystal may have lost at 300 K. Another order, even of nearly the same energy, can halve or double a heavy mass.", "These masses can depend strongly on the U, and with the same U two codes differed by a quarter in one of our tests. Real carriers in such a crystal may hop as small polarons, which are left out.", "Coordinates of k are in the reciprocal axes of the conventional cell.", "The remaining notes are on the crystal's structure and ground state.", "In our tests on five chlorides and bromides, the gap in r²SCAN with a U was up to 1.5 eV too narrow.", "r²SCAN+U can choose the wrong magnetic order, or give one to a crystal that really has none."], "caution": "Some of these results are doubtful; see the notes after them.", "structure": {"cell": {"a": 9.202, "c": 25.345}, "sites": [["Tl", "6c", 0, 0, 0.278], ["Nb", "18f", 0.0439, 0.2016, 0.547], ["V", "3a", 0, 0, 0], ["Cl", "18f", 0.029, 0.2409, 0.9419], ["Cl", "18f", 0.0482, 0.2442, 0.1675], ["Cl", "18f", 0.0508, 0.2364, 0.389]], "relaxed_in": "r²SCAN+U (U = 1 eV on V)", "starting_structure": "a measured one from the Crystallography Open Database"}, "values": {"electron_mass_mₑ": 20, "electron_masses_by_direction_mₑ": {"in the ab plane": 19, "along c": 21}, "electron_density_of_states_mass_mₑ": 16, "effective_density_of_conduction_states_at_300_K_per_cm3": 1.6e+21, "conduction_bottom_at": "near k = (0.17, 0.33, 0.67)", "distance_to_the_next_conduction_band_of_its_spin_eV": 0.0, "distance_to_the_conduction_bottom_of_the_other_spin_eV": 0.0, "hole_mass_mₑ": 1.1, "hole_masses_by_direction_mₑ": {"in the ab plane": 1.4, "along c": 0.82}, "hole_density_of_states_mass_mₑ": 1.0, "effective_density_of_valence_states_at_300_K_per_cm3": 2.6e+19, "valence_top_at": "Γ", "distance_to_the_next_valence_band_of_its_spin_eV": 0.36, "distance_to_the_valence_top_of_the_other_spin_eV": 0.0}, "ground_state": {"method": "r²SCAN+U", "program": "dft", "energy_above_hull_meV_per_atom": 2, "magnetic_order": "ferromagnetic", "kind_of_order_is_decided_in_this_method": false}, "notes_on_the_results": {"notes": ["The remaining notes are on the crystal's structure and ground state.", "The magnetic order is undecided, since the lowest states are too close to rank with confidence. The spins lie 9.2 Å or more apart and hardly couple, so they would be paramagnetic at all but the lowest temperatures."], "on_the_method": {"known_error": "We have no test on magnets or on bands as narrow as its electrons', whose masses depend strongly on the functional and the U, and whose real carriers often hop as small polarons."}}, "run_times": {"this_property": ["r²SCAN+U single point with band energies, 6 runs (27 atoms, 4×4×4 k-mesh, spin-polarised): from 20 s (bands at 1 k-point) to 2.5 min (bands at 320 k-points) on 16 vCPUs (AMD EPYC), summing to 7.6 min.", "BoltzTraP2, band interpolation and Boltzmann transport (27 atoms, 20 bands, 210 irreducible k-points): 5 s on 4 vCPUs (Intel Xeon).", "Together these used 2.0 vCPU-hours."]}}